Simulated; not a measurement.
{"formula": "Ce3NpZr2N6", "space_group": "C2/m", "property": "magnetic ground state among collinear orders", "method": {"name": "r²SCAN", "program": "dft", "known_error": "On compounds of Ce, Yb and the actinides in our tests, it told rightly whether a magnet has a net moment or is an antiferromagnet in 29 of 41, and gave moments to 30 of 43 that have no magnetic order."}, "notes": ["The moments are spins alone, and a site's is that within a sphere whose radius is about 0.4 of its atom's shortest bond.", "A label such as Ce1 counts that element's sites, in the structure's order.", "The values with spin–orbit coupling rest on a further run, with no atom moved and the spins started along c. All the others leave it out. A small change in an actinide's spin doesn't show that the coupling matters little.", "r²SCAN leaves the 4f electron of trivalent Ce at the Fermi level, which can make an insulator a metal. A partly filled 4f shell has several states in r²SCAN, and a calculation can end in one that is up to 0.1 eV per atom above the lowest.", "A partly filled 5f shell has several states in r²SCAN, and a calculation can end in one that is up to 0.1 eV per atom above the lowest, with another gap and another ranking of the magnetic orders. In our tests, r²SCAN's volumes for metals with moments on uranium, plutonium or americium ran from 6% too small to 15% too large.", "The moments on neptunium are the spins alone, without the orbital moment, which opposes the spin and is usually as large or larger. The real moments on neptunium, and their order, may be quite different, and in many such metals they vanish.", "The fillings of the 5f orbitals in these states weren't compared, so some of the difference between them may not be a coupling of the spins.", "DFT can miss strong correlation in the 5f bands of neptunium, so the real states at the Fermi level may be quite different.", "r²SCAN can give a metal moments that are too large, or that the real one lacks, and can choose the wrong order.", "The moment on Ce is the spin alone, without the orbital moment, which opposes the spin and is usually larger."], "caution": "Some of these results are doubtful; see the notes after them.", "values": {"magnetic_order": "antiferromagnetic", "kind_of_order_is_decided_in_this_method": true, "net_moment_μB_per_formula_unit": 0.0, "site_moments_μB": {"Ce1": [0.36, -0.36], "Ce2": [0.44, -0.44], "Np": [2.61, -2.61], "N2": [0.04, -0.04]}, "with_spin_orbit": {"sizes_of_spin_moments_μB": {"Ce": 0.34, "Np": 2.42}}, "without_it_on_the_same_k_points": {"sizes_of_spin_moments_μB": {"Ce": 0.41, "Np": 2.61}}, "list_of_orders_from_another_structure_or_filling": [{"order": "the ground state's order (spins opposed in 2/3 of the Np–Np pairs at 5.89 Å, all at 6.04 Å, 1/3 of the Ce1–Ce2 pairs at 3.40 Å and half of the Ce2–Np pairs at 3.46 Å)", "energy_meV_per_magnetic_atom": -120}, {"order": "spins opposed in 2/3 of the Np–Np pairs at 5.89 Å, all at 6.04 Å, 2/3 of the Ce1–Ce2 pairs at 3.40 Å and half of the Ce2–Np pairs at 3.46 Å", "energy_meV_per_magnetic_atom": -115}, {"order": "spins opposed in 2/3 of the Np–Np pairs at 5.89 Å, none at 6.04 Å, half of the Ce1–Ce2 pairs at 3.40 Å and none of the Ce2–Np pairs at 3.46 Å", "energy_meV_per_magnetic_atom": -104}, {"order": "parallel spins (0.3 μB on Ce)", "energy_meV_per_magnetic_atom": 0}]}, "structure": {"cell": {"a": 5.907, "b": 10.229, "c": 6.037, "beta": 108.99}, "sites": [["Ce", "2a", 0, 0, 0], ["Ce", "4g", 0, 0.3339, 0], ["Np", "2d", 0, 0.5, 0.5], ["Zr", "4h", 0, 0.1669, 0.5], ["N", "4i", 0.2297, 0, 0.7195], ["N", "8j", 0.2458, 0.3287, 0.7222]], "relaxed_in": "r²SCAN", "starting_structure": "a calculated one from the Alexandria database"}, "ground_state": {"method": "r²SCAN", "program": "dft", "energy_above_hull_meV_per_atom": 3}, "notes_on_the_results": {"notes": ["By their coarse meshes of k-points, the list's energies can be several meV off.", "Spins are opposed in 2/3 of the Np–Np pairs at 5.91 Å and in all at 6.04 Å. The spins form alternating (1 1 −1) layers, 4.4 Å apart.", "This is the lowest state found from ten collinear starts. The list's distances and energies, per Np, are from rougher runs with fewer k-points, on the structure to which parallel spins first relaxed. With the two compared states relaxed and with the full k-points, this state lies 22 meV per Np below parallel spins. The list leaves out further states, from −93 up.", "Parallel spins gain 101 meV per Np in another structure, to which an opposed order led, and the comparison allows for that. Much of that gain may come from another filling of the f orbitals, and not from the atoms' moves.", "The list is from before parallel spins gained 101 meV per Np, so its differences hold much of that gain, and aren't couplings of the spins."]}}